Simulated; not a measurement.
{"formula": "CaHf(SO4)3", "space_group": "R3c", "property": "surface energy and band edges", "of": {"face": "(0 1 -1 2)", "terminations": ["O, with O at 1.13 Å and S at 1.22 Å beneath it as cut", "O, with S at 1.36 Å beneath it as cut"]}, "method": {"name": "r²SCAN on a slab", "program": "dft"}, "notes": ["The cut breaks 2.4 Ca–O (2.29 Å) and 2.4 Hf–O (2.06 Å) bonds per nm², for the two new faces together.", "The slab's two sides differ, so its energy and stress are their means, and any pair of numbers is in the order of the terminations.", "The slab is bare and stoichiometric. A learned potential (PET-OMat) chose its cut.", "The values leave out spin–orbit coupling.", "The remaining notes are on the crystal's structure and ground state.", "The gap in r²SCAN is typically 20 to 30% too narrow, by our tests."], "caution": "Some of these results are doubtful; see the notes after them.", "values": {"mean_surface_energy_J_per_m2": null, "ionisation_energy_eV": null, "electron_affinity_eV": null}, "structure": {"cell": {"a": 8.948, "c": 23.542}, "sites": [["Ca", "6a", 0, 0, -0.0015], ["Hf", "6a", 0, 0, 0.2103], ["S", "18b", 0.0702, 0.3718, 0.2763], ["O", "18b", 0.0279, 0.207, 0.5617], ["O", "18b", 0.0786, 0.2126, 0.2616], ["O", "18b", 0.0914, 0.4363, 0.6277], ["O", "18b", 0.194, 0.452, 0.3253]], "relaxed_in": "r²SCAN", "starting_structure": "a calculated one from the Materials Project", "slab": {"atoms": 102, "thickness_A": 19.4, "surface_cell": {"a": 8.95, "b": 9.4, "gamma": 90.0}}}, "ground_state": {"method": "r²SCAN", "program": "dft", "energy_above_hull_meV_per_atom": 0, "magnetic_order": "none"}, "notes_on_the_results": {"notes": ["As cut, the slab has an electric field inside, from a polar cut or from charge that passes between its sides, and it wasn't relaxed. Another termination of this face needn't have one. Such a field tilts a slab's levels, and makes its energy depend on its thickness. So its figures are unreliable, and none is given as a value."], "on_the_method": {"known_error": "None applies, since it gives no value."}}, "run_times": {"this_property": ["The learned potential PET-OMat, first guess at the structure, which DFT may not use (34 atoms): 10 s on 4 vCPUs (Intel Xeon).", "The learned potential PET-OMat, screening and relaxations of candidate slabs, 6 runs: from 4.5 min (at most 128 atoms, 1 face) to 17 min (at most 200 atoms, 5 faces) on 16 vCPUs, summing to 64 min.", "r²SCAN single point, 17 runs: from 33 s (34 atoms, 42 k-points) to 11 min (170 atoms, 28 k-points, cell with vacuum) on 16 vCPUs, summing to 76 min.", "r²SCAN single point, 4 runs (34 atoms): from 27 s to 69 s (both of those: 36 k-points) on 4 vCPUs, summing to 3.3 min.", "r²SCAN relaxation in a fixed cell, 2 runs (4 k-points, cell with vacuum): 70 s (102 atoms, 6 steps) and 3.6 min (170 atoms, 8 steps) on 16 vCPUs (AMD EPYC).", "r²SCAN single point with band energies (170 atoms, 6 k-points, bands at 14 k-points, cell with vacuum): 8.4 min on 16 vCPUs (AMD EPYC).", "r²SCAN single point with band energies (34 atoms, 16 k-points, bands at 1 k-point): 16 s on 4 vCPUs (AMD EPYC).", "HSE06 single point (34 atoms, 16 k-points): 33 s on 16 vCPUs (AMD EPYC).", "Together these used 41 vCPU-hours.", "These runs were for 6 cuts of its faces together."]}}